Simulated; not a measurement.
{"what": "The least recoil energy that knocks Zr off a surface, as in sputtering and in the ion step of plasma atomic layer etching", "surface": "bare monoclinic ZrO₂(-111)", "kick": "It's given to the Zr atom, 50° from the outward normal, towards one azimuth that was drawn at random from those with no atom straight ahead.", "series": "Other records change the material, its ending, the modifier, its coverage, the kicked atoms or the angle.", "method": "Born–Oppenheimer molecular dynamics in plane-wave PAW DFT, with r²SCAN in VASP, a cutoff of 400 eV and no dipole correction. It has Γ alone, Gaussian smearing of 0.08 eV, whose free energy it follows, and the PAW files O and Zr_sv.", "search": "The kicked atoms are given one common velocity, and the rest start still, at 0 K. Velocity Verlet moves them on VASP's forces, with no thermostat and a time step that keeps each move under about 0.1 Å. As bonds stretch, the electrons are solved again from spin-polarised starts, and a lower state is taken. A trial near the threshold then goes back to about where that state became the lower. The energy that it still gains is added to the outward motion of the kicked atoms and their ligands. A trial ends once the leading atom has turned back, or has come clear, with whatever it carries, by 2.5 Å more than the covalent radii's sum and at least 4 Å, or by 0.8 Å less once it's over the whole slab and pulled by under 0.2 eV/Å. One that does neither in 1.6 ps or 700 steps, or that nears the slab's next image, counts as not leaving. One that is clear counts as leaving if it has energy to spare. That is its kinetic energy along the normal, less the binding that remains and the numerical drift of the total energy, of which a hot molecule, or one with atoms that weren't kicked, is charged only its rise's share. The binding comes from the slab and the fragment calculated apart, each neutral and as it stands. Kicks are tried until one that takes it off and one that doesn't lie within 6%. That assumes that a stronger kick never does less, which can fail where the atom runs into others or can take them with it. Where that seemed likely, a weaker kick was tried too.", "limits": "This is one site and one direction, and counts only the first flight. What leaves is taken to be neutral, and the electrons stay in their lowest state that was found. Their total spin is free to change, which a real flight may be too quick for, and would then cost more. There are no vibrations, which would spread the threshold, and no spin–orbit coupling, which would lower it for a heavy open-shell atom. It isn't the ion energy at which sputtering begins, since an ion passes on only part of its energy, and that has to be turned outwards.", "check_against_measurements": "Three thresholds in r²SCAN were checked against electron-beam damage. A threshold's largest part is the energy to free an atom, which was checked by 24 elements' cohesive energies, without zero-point or spin–orbit terms. In r²SCAN those are a mean of 0.36 eV (6%) off, and the differences between elements 0.51 eV (25%), of which 94% have the right sign. The three thresholds meet the marks that were set beforehand, and those differences miss theirs, of 20%. Neither check has a surface of this sort, so it's unchecked.", "slab": "Zr₃₆O₇₂, over 133 Å². The slab was cut from the bulk crystal, with 3 trilayers, of which the lowest is held. Its back is bare and relaxed. Its lattice is r²SCAN+rVV10's, from our DFT code. Its free atoms were relaxed in r²SCAN in VASP, to a largest force of 0.04 eV/Å.", "threshold_in_r²SCAN": {"eV": 27.5, "between_eV": [27.26, 28.1], "found": "where the spare energy vanishes, by interpolation", "the_Zr_leaves_just_above_it_as": "ZrO₂", "note": "After a kick of 27.26 eV, ZrO₂ comes clear, but too slowly along the normal to get away. It then still has 2.7 eV of sideways motion, and wasn't followed further, so it might bounce off, and a kick under this threshold remove it in the end."}, "the_kicked_atoms": {"about": "In r²SCAN, before the kick. Bonds are judged by distance, up to 1.25 times the covalent radii's sum, but none is counted between a compound's cations, and only one for an H on a non-metal. Bader's charges scatter by about 0.1 e between like atoms.", "kicked_mass_Da": 91.2, "depth_of_the_Zr_under_the_highest_atom_Å": 0.9, "bonds_to_the_rest_Å": {"Zr–O": [1.98, 2.0, 2.13, 2.26, 2.27, 2.28]}, "in_the_way": "Going straight, a kicked Zr would pass 2.78 Å from Zr 89. They're 3.48 Å apart at rest, and their covalent radii sum to 3.50. So it probably has to squeeze past, and the threshold may not be a measure of its bonds alone.", "Bader_charges_e": {"the_kicked_Zr": 2.62, "mean_of_the_atoms_that_hold_it": {"O": -1.3}}, "the_slab's_gap_on_these_k_points_eV": 4.16}, "frozen_removal_energy": {"about": "The energy to take the kicked atoms far away with every atom frozen, theirs and the slab's, as single points on the r²SCAN structure. The slab and the free atoms are each neutral, and each the lowest that a few starting spins led to. The other methods start from r²SCAN's electronic states, and only rVV10 has long-range dispersion. Nothing relaxes, so it's more than a desorption energy.", "eV": {"r²SCAN": 23.54, "r²SCAN+rVV10": 23.86, "PBEsol": 24.06, "RPBE": 21.76, "HSE06": 23.94}, "the_methods": "agree that it costs energy", "spread_eV": 2.29, "spread_%_of_r²SCAN's": 9.7, "moments_in_r²SCAN_μB": {"free Zr": 4, "the slab that is left": 4.0}, "note": "That is r²SCAN's lowest state of the free atom, but the real one's has 2 unpaired electrons, by ASE's table."}, "trials_in_r²SCAN": [{"kick_eV": 25.65, "outcome": "the Zr turned back", "after_fs": 440, "steps_calculated": 189, "highest_rise_Å": 4.58, "gained_by_changes_of_spin_state_eV": 0.01, "drift_of_the_total_energy_%_of_the_kick": 2.4}, {"kick_eV": 27.26, "outcome": "ZrO₂ comes clear, but would fall back", "after_fs": 425, "steps_calculated": 208, "highest_rise_Å": 5.16, "kinetic_energy_along_the_normal_eV": 0.07, "binding_that_remains_eV": -0.05, "spare_eV": -0.07, "gained_by_changes_of_spin_state_eV": 0.03, "drift_of_the_total_energy_%_of_the_kick": 2.6}, {"kick_eV": 28.1, "outcome": "ZrO₂ leaves", "after_fs": 299, "steps_calculated": 163, "highest_rise_Å": 5.36, "kinetic_energy_along_the_normal_eV": 0.41, "binding_that_remains_eV": 0.02, "spare_eV": 0.24, "gained_by_changes_of_spin_state_eV": 0.05, "drift_of_the_total_energy_%_of_the_kick": 1.5}, {"kick_eV": 28.97, "outcome": "ZrO₂ leaves", "after_fs": 266, "steps_calculated": 151, "highest_rise_Å": 5.4, "kinetic_energy_along_the_normal_eV": 0.79, "binding_that_remains_eV": 0.04, "spare_eV": 0.62, "gained_by_changes_of_spin_state_eV": 0.01, "drift_of_the_total_energy_%_of_the_kick": 1.2}, {"kick_eV": 31.43, "outcome": "ZrO₂ leaves", "after_fs": 214, "steps_calculated": 132, "highest_rise_Å": 5.41, "kinetic_energy_along_the_normal_eV": 1.77, "binding_that_remains_eV": 0.18, "spare_eV": 1.45, "gained_by_changes_of_spin_state_eV": 0.04, "drift_of_the_total_energy_%_of_the_kick": 0.9}, {"kick_eV": 38.52, "outcome": "ZrO₂ leaves", "after_fs": 148, "steps_calculated": 115, "highest_rise_Å": 5.03, "kinetic_energy_along_the_normal_eV": 4.53, "binding_that_remains_eV": 0.17, "spare_eV": 4.27, "gained_by_changes_of_spin_state_eV": 0.02, "drift_of_the_total_energy_%_of_the_kick": 0.5}, {"kick_eV": 51.74, "outcome": "ZrO₂ leaves", "after_fs": 114, "steps_calculated": 116, "highest_rise_Å": 5.01, "kinetic_energy_along_the_normal_eV": 8.52, "binding_that_remains_eV": 0.11, "spare_eV": 8.34, "drift_of_the_total_energy_%_of_the_kick": 0.3}], "the_slowest_flight_that_left": {"about": "In r²SCAN, after the kick of 28.1 eV. The rise, the kinetic energy and the pull are along the normal, for the centre of mass of the kicked atoms with any ligands that hung on them, less any that have broken away. Their moment is that within the PAW spheres, which hold only part of it.", "columns": ["fs", "rise_Å", "kinetic_energy_eV", "the_cell's_potential_energy_eV", "pull_back_eV_per_Å", "moment_μB"], "rows": [[10.79, 0.52, 10.34, 4.26, 3.4, 0.0], [21.68, 1.01, 8.84, 8.68, 3.13, 0.0], [34.32, 1.53, 6.76, 11.57, 5.28, 0.43], [49.52, 2.04, 3.96, 15.0, 5.03, 0.54], [68.41, 2.52, 2.91, 14.8, -0.9, 0.06], [87.84, 3.02, 2.87, 14.16, 4.02, 0.0], [113.68, 3.51, 1.13, 16.5, 0.18, 0.0], [163.35, 4.01, 0.29, 18.67, -0.05, 0.0], [223.4, 4.51, 0.48, 18.82, 2.23, 0.0], [269.07, 5.0, 0.54, 18.2, 1.35, 0.0]], "hardest_pull_eV_per_Å": 5.72, "at_a_rise_of_Å": 1.79, "as_ZrO₂_comes_clear": {"angle_from_the_normal_deg": 71, "kinetic_energy_of_its_sideways_motion_eV": 3.46, "kinetic_energy_of_its_rotation_and_vibration_eV": 1.26, "kinetic_energy_of_the_slab_eV": 4.17, "largest_move_of_an_atom_of_the_slab_Å": 1.47}}, "least_energy_of_a_particle_that_could_give_the_kick": {"about": "By the kinematics of one elastic head-on collision, from the r²SCAN threshold. They hold only for one direct hit from behind the atom, as by an electron that has crossed a thin foil, and aren't thresholds for a plasma's ions.", "an_ion_eV": {"He": 170.0, "Ne": 46.3, "Ar": 32.4, "Kr": 27.5, "Xe": 28.4}, "an_electron_keV": 684.0}, "tests_of_the_method": {"The frozen removal energy in r²SCAN on a shifted 2×2 mesh": {"eV": 23.56, "difference_eV": 0.02, "difference_%": 0.1}}, "structure": {"about": "In Å, with atoms counted from 0.", "cell": [[11.97, 0.0, 0.0], [-4.981, 11.115, 0.0], [0.0, 0.0, 22.8]], "symbols": ["O", "O", "O", "O", "O", "O", "O", "O", "O", "Zr", "Zr", "Zr", "O", "O", "O", "Zr", "Zr", "Zr", "Zr", "Zr", "Zr", "O", "O", "O", "Zr", "Zr", "Zr", "O", "O", "O", "O", "O", "O", "O", "O", "O", "O", "O", "O", "O", "O", "O", "O", "O", "O", "Zr", "Zr", "Zr", "O", "O", "O", "Zr", "Zr", "Zr", "Zr", "Zr", "Zr", "O", "O", "O", "Zr", "Zr", "Zr", "O", "O", "O", "O", "O", "O", "O", "O", "O", "O", "O", "O", "O", "O", "O", "O", "O", "O", "Zr", "Zr", "Zr", "O", "O", "O", "Zr", "Zr", "Zr", "Zr", "Zr", "Zr", "O", "O", "O", "Zr", "Zr", "Zr", "O", "O", "O", "O", "O", "O", "O", "O", "O"], "positions": [[-3.298, 10.642, 2.0], [2.352, 6.937, 2.0], [8.003, 3.232, 2.0], [5.032, 4.147, 2.446], [10.682, 0.442, 2.446], [-0.619, 7.852, 2.446], [4.436, 0.532, 2.537], [5.106, 7.942, 2.537], [-1.214, 4.237, 2.537], [-1.773, 9.757, 2.899], [3.877, 6.052, 2.899], [9.528, 2.347, 2.899], [2.582, 4.364, 2.926], [8.232, 0.659, 2.926], [-3.069, 8.069, 2.926], [3.832, 2.599, 3.155], [4.501, 10.009, 3.155], [-1.819, 6.304, 3.155], [0.657, 3.833, 3.431], [6.307, 0.128, 3.431], [6.976, 7.538, 3.431], [1.8, 2.027, 3.142], [2.47, 9.437, 3.142], [8.12, 5.732, 3.142], [0.589, 0.353, 3.428], [1.258, 7.762, 3.428], [6.909, 4.058, 3.428], [5.876, 2.143, 3.948], [6.546, 9.553, 3.948], [0.226, 5.848, 3.948], [0.108, 9.667, 4.149], [5.758, 5.962, 4.149], [-0.562, 2.257, 4.149], [-2.708, 10.508, 4.498], [2.943, 6.803, 4.498], [8.593, 3.098, 4.498], [3.775, 2.959, 5.147], [4.445, 10.37, 5.147], [-1.875, 6.665, 5.147], [1.046, 3.921, 5.519], [6.696, 0.216, 5.519], [7.365, 7.626, 5.519], [0.245, 0.305, 5.739], [0.914, 7.715, 5.738], [6.565, 4.01, 5.739], [5.542, 2.072, 6.056], [6.211, 9.482, 6.056], [-0.109, 5.777, 6.056], [4.25, 0.471, 6.196], [4.919, 7.881, 6.196], [-1.4, 4.176, 6.195], [0.392, 9.703, 6.3], [6.042, 5.998, 6.3], [-0.278, 2.293, 6.3], [-2.683, 11.019, 6.526], [2.968, 7.314, 6.526], [8.618, 3.609, 6.526], [-1.561, 9.134, 6.622], [4.09, 5.429, 6.622], [9.74, 1.724, 6.622], [2.799, 3.829, 6.773], [8.449, 0.124, 6.773], [-2.851, 7.534, 6.773], [1.774, 1.891, 7.09], [2.443, 9.301, 7.09], [8.094, 5.596, 7.09], [1.645, 5.686, 7.312], [7.296, 1.981, 7.312], [-4.005, 9.391, 7.312], [4.569, 2.941, 7.686], [5.238, 10.35, 7.686], [-1.082, 6.645, 7.686], [0.411, 10.213, 8.331], [6.062, 6.508, 8.331], [-0.258, 2.804, 8.331], [-2.399, 11.054, 8.678], [3.251, 7.348, 8.678], [8.902, 3.643, 8.678], [2.466, 3.757, 8.879], [8.116, 0.052, 8.879], [-3.184, 7.462, 8.879], [1.431, 1.842, 9.405], [2.101, 9.252, 9.405], [7.751, 5.547, 9.405], [0.22, 0.168, 9.693], [0.89, 7.577, 9.692], [6.54, 3.873, 9.693], [2.035, 5.772, 9.399], [7.685, 2.067, 9.399], [-3.615, 9.477, 9.399], [4.51, 3.298, 9.677], [5.18, 10.708, 9.677], [-1.14, 7.003, 9.677], [5.76, 1.538, 9.92], [6.43, 8.948, 9.92], [0.11, 5.243, 9.921], [-0.519, 10.962, 9.937], [5.131, 7.257, 9.936], [-1.189, 3.552, 9.937], [-1.751, 9.074, 10.303], [3.9, 5.368, 10.303], [9.55, 1.664, 10.303], [3.308, 1.752, 10.39], [3.977, 9.162, 10.39], [-2.342, 5.457, 10.39], [0.337, 2.665, 10.835], [1.007, 10.075, 10.835], [6.656, 6.37, 10.835]], "held_atoms": [0, 1, 2, 3, 4, 5, 6, 7, 8, 9, 10, 11, 12, 13, 14, 15, 16, 17, 18, 19, 20, 21, 22, 23, 24, 25, 26, 27, 28, 29, 30, 31, 32, 33, 34, 35], "kicked_atoms": [96], "direction_of_the_kick": [-0.765, -0.038, 0.643], "moves_of_over_0.2_Å_by_the_end_of_the_trial_at_28.1_eV": {"O 41": [-0.25, -0.03, 0.03], "O 48": [-0.06, -0.04, 0.29], "O 49": [-0.14, 0.05, 0.15], "O 50": [-0.15, -0.03, 0.3], "Zr 51": [-0.14, -0.19, 0.41], "Zr 52": [-0.2, 0.02, 0.06], "Zr 55": [-0.18, 0.01, 0.11], "Zr 56": [-0.17, -0.05, 0.15], "O 57": [-0.18, -0.09, -0.28], "O 58": [-0.17, -0.08, 0.07], "O 59": [-0.11, -0.09, -0.15], "Zr 61": [-0.21, -0.03, 0.19], "O 65": [-0.36, 0.16, 0.27], "O 67": [-0.18, -0.03, 0.18], "O 68": [-0.07, -0.04, -0.21], "O 72": [-0.36, -1.42, 0.13], "O 73": [-0.32, 0.03, 0.13], "O 74": [-0.21, -0.17, 0.04], "O 75": [-0.39, 0.07, 0.33], "O 76": [-0.23, -0.17, 0.07], "O 77": [-0.17, -0.26, 0.05], "O 78": [-0.04, -0.23, 0.17], "O 79": [-0.33, -0.1, 0.14], "O 80": [0.04, 0.34, 0.34], "Zr 81": [-0.28, 0.03, -0.09], "Zr 82": [-0.42, -0.2, 0.54], "Zr 83": [-0.33, 0.05, 0.2], "O 84": [-0.4, 0.05, -0.09], "O 85": [-0.22, -0.39, 0.75], "O 86": [-0.14, -0.05, 0.22], "Zr 87": [-0.19, -0.08, 0.22], "Zr 88": [-0.25, -0.05, 0.19], "Zr 89": [-0.37, 0.24, -0.35], "Zr 91": [-0.33, -0.07, 0.13], "Zr 92": [-0.05, -0.24, 0.05], "O 93": [-0.33, 0.09, 0.07], "O 95": [-0.23, -0.27, -0.38], "Zr 96": [-8.14, 0.15, 5.36], "Zr 97": [-0.32, 0.05, 0.19], "Zr 98": [-0.24, -0.14, 0.04], "O 99": [-6.58, 1.27, 3.43], "O 100": [-0.25, -0.15, 0.15], "O 102": [-8.44, -2.52, 5.48], "O 103": [-0.15, -0.13, 0.08], "O 104": [-0.18, -0.16, -0.01], "O 106": [0.15, 0.14, 0.58], "O 107": [-0.25, -0.13, 0.26]}}, "run_times": ["r²SCAN relaxation in VASP (108 atoms): 851 s on 32 vCPUs (AMD EPYC).", "single point in VASP (r²SCAN), 10 runs (105 to 108 atoms): 252 to 1,948 s each on 32 vCPUs (AMD EPYC, Intel Xeon).", "single points of a free atom or molecule in VASP, in several spin states (r²SCAN), 7 runs (1 to 3 atoms): 119 to 1,186 s each on 16 vCPUs (AMD EPYC, Intel Xeon).", "a leg of a r²SCAN trajectory in VASP, 33 runs (108 atoms): 220 to 5,795 s each on 32 vCPUs (AMD EPYC, Intel Xeon).", "single points in VASP (r²SCAN, r²SCAN+rVV10, PBEsol, RPBE), 2 runs (107 to 108 atoms): 329 to 1,078 s each on 32 vCPUs (AMD EPYC).", "single points of a free atom or molecule in VASP, in several spin states (r²SCAN, r²SCAN+rVV10, PBEsol, RPBE) (1 atoms): 1,006 s on 16 vCPUs (AMD EPYC).", "r²SCAN single point in VASP, with Bader's charges by critic2 (108 atoms): 126 s on 32 vCPUs (AMD EPYC).", "single points in VASP (r²SCAN, HSE06), 2 runs (107 to 108 atoms): 943 to 2,597 s each on 32 vCPUs (AMD EPYC, Intel Xeon).", "single points of a free atom or molecule in VASP, in several spin states (r²SCAN, HSE06) (1 atoms): 779 s on 16 vCPUs (Intel Xeon)."]}